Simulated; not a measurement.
{"formula": "MgCu2Al", "space_group": "Fm-3m", "property": "optical response and colour of a metal", "method": {"name": "r²SCAN", "program": "dft", "known_error": "In our tests on 21 metals, its reflectance near 633 nm missed the measured one by 4 percentage points in the median, but by 19 to 28 in copper, TiN and AuAl₂, and in an earlier test by 38 in VN."}, "notes": ["The spectrum is that of independent particles, without local fields or spin–orbit coupling. The free electrons' damping isn't calculated, but taken as 0.1 eV. The transitions between bands are smeared by 0.1 eV, and their lifetimes, which would smooth peaks and dips, are left out.", "A reflectance is a flat surface's at normal incidence, and the colour is that of its mirror reflection in daylight. They and ε are means over polarisations. The film is free-standing and has that mean ε, and the sunlight is AM1.5G. The sphere is far smaller than the wavelength, and a value for a range is a mean over photon energy. The dip is the lowest clear local minimum from 390 to 750 nm, and its place is only rough.", "r²SCAN puts the filled d bands of Cu too high, so any transitions from them begin too low, in a true metal by some tenths of an eV.", "The lowest plasmon is taken as the first energy at which ε₁ rises through zero with an ε₂ under 2, or under 5 if that zero is sharp. The strongest peak of energy loss can lie far higher. Over 8 eV ε₁ often grazes zero, so the plasmon can be many eV wide, and another zero could have counted. Its energy hasn't been tested against measurement."], "values": {"unscreened_plasma_energy_of_free_electrons_eV": 7.78, "lowest_plasmon_eV": 14.93, "interband_onset_eV": null, "reflectance_percent": {"450 nm": 78, "550 nm": 66, "633 nm": 59, "650 nm": 56}, "permittivity_at_633_nm": {"ε1": 9.2, "ε2": 35}, "dip_in_reflectance": {"wavelength_nm": 740, "reflectance_percent": 38}, "interband_ε2": {"0.5 eV": 20, "0.75 eV": 7.9, "1 eV": 11, "1.25 eV": 10, "1.5 eV": 7.7, "2 eV": 36, "3 eV": 10, "5 eV": 4.7}, "colour_CIELAB": {"L*": 85, "a*": -1, "b*": -9, "C*": 9}, "sunlight_absorbed_by_an_opaque_piece_percent": 29, "daylight_through_a_10_nm_film_percent": 11, "absorption_of_a_small_sphere_in_water_um2_per_um3": {"400 to 700 nm": 8.1, "700 to 1350 nm": 6.9}, "mean_interband_ε2_from_800_to_2500_nm": 10}, "structure": {"cell": {"a": 6.043}, "sites": [["Mg", "4a", 0, 0, 0], ["Cu", "8c", 0.25, 0.25, 0.25], ["Al", "4b", 0.5, 0.5, 0.5]], "relaxed_in": "r²SCAN", "starting_structure": "a calculated one from the Alexandria database"}, "ground_state": {"method": "r²SCAN", "program": "dft", "energy_above_hull_meV_per_atom": 53, "magnetic_order": "none"}, "notes_on_the_results": {"notes": ["The mean ε₁ first rises through zero at 1.61 eV, but with an ε₂ of 9.6 that is too damped to count as a plasmon. The lowest zero that is sharp, or has little loss, is the plasmon at 14.93 eV.", "Up to 8 eV, the mean ε₂ of the transitions between bands has local peaks of 13 at 1.1 eV and 36 at 2.1 eV. It is already over 1 at 0.3 eV, the lowest energy that is looked at, so no onset is given. A clear window, in which it stays under 1 just above the plasmon, is looked for only where the plasmon lies under 5 eV.", "Between 0.5 and 5 eV, a small sphere of it in water absorbs with its most prominent peak at 1.56 eV, where its cross-section for each volume is 18 μm² per μm³ and ε is −3.4 + 9.4i. By 5 eV that cross-section has risen further, to 106. The sphere's plasmon needs ε₁ near −3.5 and a small ε₂."]}, "run_times": {"this_property": ["r²SCAN single point with independent-particle optics (4 atoms, 10×10×10 k-mesh, 45 bands, k·p interpolation between the k-points): 23 s on 4 vCPUs (AMD EPYC)."]}}